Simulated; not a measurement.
{"step": "Pt(CH2CHCH2)(CH2CHCH)* → Pt(CH2CHCH2)* + CH2CHCH*", "face": "PtSi(011)", "about": "Part of a network of reactions for the thermal atomic layer deposition of PtSi on itself. The slab was cut from the crystal at rev-vdW-DF2's lattice (a = 5.657, b = 3.626, c = 5.967 Å), and is 8.2 Å thick, with its lowest 50% of atoms held and Si outermost. In rev-vdW-DF2 it had the lowest surface energy of 37 endings of 9 low-index faces that aren't polar, each in its smallest cell, at chemical potentials midway between those of the film's equilibria with its two neighbouring solids. In rev-vdW-DF2's tests of this slab with Cl, CO and an adatom, a finer k-mesh than the energies' moved an energy of adsorption by up to 0.02 eV (1.4%), and more held layers by 0.11 eV (9.7%), where the percentages are of those energies' mean size.", "method": "Plane-wave PAW DFT in our DFT code. rev-vdW-DF2 made the structures and vibrations, from starts that learned potentials proposed, and r²SCAN+rVV10, optB88-vdW and RPBE are single points on those structures. optB88-vdW is close kin to rev-vdW-DF2, so their agreement shows little, and RPBE has no dispersion, so it binds large fragments too weakly. A star marks what is adsorbed. Each fragment is alone in its cell on a clean face, where a film that grows is crowded and rough. Energies are electronic, with no zero-point energy unless they say so. The slab is Pt48Si48, with its lowest 48 atoms held, in a cell of 1.58 nm² by 25 Å, with a dipole correction. Its k-mesh is 2×2 shifted for structures and 2×2 shifted for energies, which are extrapolated from a Gaussian smearing of 0.2 eV. Each energy had a search for lower electronic states. rev-vdW-DF2's also tested for a magnet, and the other methods have spin only where it found one. Wavenumbers are with the slab held still, so by the reduced mass the stretch of a bond to one of its atoms is too low, by up to about half where that atom is much the lighter. Reactants and products are each at their lowest found, and apart, from runs that aren't among those timed here. Atoms count as bonded within 1.22 times the sum of their covalent radii plus 0.1 Å, and hollows of different stacking aren't told apart.", "search": "The learned potential PET-MAD began 32 scans, and refined the lowest, which it also tried at 24 other places. Another learned potential climbed from 32 copies of the lowest tops. A second search began from a low pose of Pt(CH2CHCH2)(CH2CHCH)* that DFT had relaxed. DFT tried 3 of the lowest paths, and a lower one may exist. Moves between sites and conformers are taken to be faster than the step. One calculator jumped between all these structures, which is the likely cause of any warning on its trajectory's energy.", "known_errors": ["Against 15 barriers of small molecules on Ru, Rh, Ir and NiAl, derived from measurements (three are those of functionals that match molecular beams, one of them RPBE), the mean absolute error was 0.41 eV (46% of the mean size) in rev-vdW-DF2, 0.50 (55%) in r²SCAN+rVV10, 0.35 (39%) in optB88-vdW and 0.16 (18%) in RPBE. On average rev-vdW-DF2 put the 7 from the gas 0.56 eV (77%) too low, the 5 splittings on the surface 0.29 eV (31%) too low and the 3 recombinations 0.28 eV (22%) too high. In rev-vdW-DF2, 29 differences between them of over 0.2 eV (0.87 on average) were 58% off, and 86% had the right sign. So rev-vdW-DF2 missed our pass mark (0.2 eV and 25%, with differences under 50% off and 85% right in sign). RPBE met it. Trends between faces are barely tested. No measured case had a halogen, a precursor or a large ligand, or was on Mo or a silicide.", "In all 26 whole reactions that were checked against tabulated enthalpies (of metal halides, carbonyls and RuO₄), all four methods put the way from the gaseous precursor to the film too far uphill, by a mean 1.6 to 1.9 eV a molecule (47% to 57% of the mean size). Their spread doesn't show this error, and how it's shared among the steps is unknown.", "A random 162 steps were searched again on PET-MAD alone, about three times as hard and from another seed. In rev-vdW-DF2 its top was over 0.1 eV lower (about 14% of a typical barrier) in 24, and that much higher in 11. Only 10 of the lower ones were converged saddles that lead to the products, and those were at most 0.5 eV lower.", "As a test of the program alone, VASP made r²SCAN+rVV10 single points on the same structures for 1099 steps of smaller fragments without spin. Its barriers differed from our DFT code's by a mean 0.004 eV (0.6% of their mean size), and by at most 0.03."], "outcome": "The top is a saddle that was converged on DFT's forces, with a negative curvature along its mode. DFT relaxations from its two sides gave the structures before and after it. Those could stop at 0.05 eV/Å, so either may be a shelf and no true minimum.", "top_above_the_reactants_eV": {"rev-vdW-DF2": 0.36, "r²SCAN+rVV10": 0.44, "optB88-vdW": 0.37, "RPBE": 0.44, "range": "0.08 eV, 20% of their mean size (0.08 eV without RPBE)"}, "reaction_energy_eV": {"rev-vdW-DF2": -0.19, "r²SCAN+rVV10": -0.26, "optB88-vdW": -0.2, "RPBE": -0.34, "range": "0.15 eV, 61% of their mean size (0.07 eV without RPBE)", "signs": "agree"}, "rates": {"about": "By transition-state theory, at kT/h over the highest in free energy of the top and the two sides, with no tunnelling, diffusion or count of equivalent paths. Where two fragments meet, a constant is per site, and is to be multiplied by both coverages. The adsorbate's atoms vibrate harmonically on a rigid slab, with imaginary modes and those under 50 cm⁻¹ raised to that, which understates the entropy of what is loosely bound.", "°C": [200, 300, 400], "forward": {"rev-vdW-DF2_zero_point_change_to_the_top_eV": -0.02, "rev-vdW-DF2_prefactor_over_the_top_at_300_°C_per_s": "5.9e+12", "log10_rate_constant_per_s": {"rev-vdW-DF2": [9.1, 9.8, 10.2], "r²SCAN+rVV10": [8.3, 9.1, 9.7], "optB88-vdW": [9.1, 9.8, 10.2], "RPBE": [8.3, 9.1, 9.7], "range": [0.8, 0.7, 0.5], "range_without_RPBE": [0.8, 0.7, 0.5]}}, "backward": {"rev-vdW-DF2_zero_point_change_to_the_top_eV": 0.01, "rev-vdW-DF2_prefactor_over_the_top_at_300_°C_per_s": "5.5e+11", "log10_rate_constant_per_s": {"rev-vdW-DF2": [5.7, 6.8, 7.5], "r²SCAN+rVV10": [4.2, 5.5, 6.4], "optB88-vdW": [5.6, 6.7, 7.4], "RPBE": [3.4, 4.8, 5.9], "range": [2.3, 2.0, 1.6], "range_without_RPBE": [1.5, 1.3, 1.1]}}}, "in_rev-vdW-DF2": {"apart": {"Pt(CH2CHCH2)(CH2CHCH)*": "Pt to 2 Pt and 1 Si; C to 1 Si (×3)", "Pt(CH2CHCH2)*": "Pt to 4 Pt and 2 Si; C to 1 Si", "CH2CHCH*": "C to 1 Si (×2)"}, "along_the_path": {"before": {"eV_against_the_top_on_the_structures_mesh": -0.01, "parting_Pt1–C12_Å": 2.27, "bonded": "Pt to 3 Pt and 1 Si; C to 1 Si (×3)"}, "top": {"eV_against_the_top_on_the_structures_mesh": 0.0, "parting_Pt1–C12_Å": 2.47, "bonded": "Pt to 3 Pt and 2 Si; C to 1 Si (×3)"}, "after": {"eV_against_the_top_on_the_structures_mesh": -0.17, "parting_Pt1–C12_Å": 4.1, "bonded": "Pt to 4 Pt and 2 Si; C to 1 Si (×3)"}}, "at_the_top": {"bonds_to_the_slab_Å": {"Pt1–Pt(s)": [2.7, 2.92, 2.97], "Pt1–Si(s)": [2.79, 2.91], "C2–Si(s)": [1.92], "C10–Si(s)": [1.88], "C14–Si(s)": [1.91]}, "own_bonds_Å": {"Pt1–C5": 2.17, "C2–C5": 1.51, "Pt1–C7": 2.15, "C5–C7": 1.41, "Pt1–C12": 2.47, "C10–C12": 1.39, "C12–C14": 1.51}, "bader_charge_e": -1.88, "bader_charges_e": {"Pt1": -0.05, "C2": -0.61, "C5": -0.05, "C7": -0.07, "C10": -0.73, "C12": -0.04, "C14": -0.62}, "work_function_eV": {"clean": 5.07, "with_it": 4.37}, "d_band_centre_of_the_bonded_atoms_when_clean_eV": -3.44, "largest_move_of_a_slab_atom_Å": 0.22, "wavenumbers_cm-1": "37i 54 88 102 113 132 175 194 227 349 375 406 432 460 539 569 614 687 699 726 761 872 887 905 932 945 1010 1080 1092 1114 1142 1189 1211 1299 1359 1377 1380 1422 1472 2917 2929 2979 2995 3006 3021 3025 3033 3102", "structure_Å": "Pt1 0.00 0.00 0.90; C2 2.62 -1.01 1.96; H3 3.51 -0.47 2.33; H4 2.75 -2.08 2.19; C5 1.34 -0.46 2.54; H6 0.80 -1.10 3.25; C7 1.07 0.92 2.52; H8 1.82 1.62 2.14; H9 0.36 1.35 3.23; C10 -2.48 -0.93 1.59; H11 -2.19 -1.83 2.15; C12 -2.11 0.28 2.16; H13 -1.66 0.21 3.16; C14 -2.55 1.67 1.77; H15 -2.00 2.42 2.36; H16 -3.63 1.81 1.97; Si(s) 0.85 0.16 -1.88; Pt(s) -1.51 -0.04 -1.34; Pt(s) 0.64 -2.17 -0.95; Pt(s) 0.06 2.35 -0.92; Si(s) 2.52 -0.87 0.05; Si(s) -3.35 -1.19 -0.05; Si(s) -2.25 2.02 -0.09"}}, "run_times": ["a search for a fragment's poses with the learned potential PET-MAD (112 atoms): 844 s on 16 vCPUs (AMD EPYC).", "a search for a step's saddles with the learned potential PET-MAD, 3 runs (112 atoms): 763 to 2,233 s each on 16 vCPUs (AMD EPYC, Intel Xeon).", "rev-vdW-DF2 search for a saddle and its ends in our DFT code, with the learned potential PET-MAD choosing the steps, 4 runs (112 atoms): 995 to 1,380 s each on 16 vCPUs (AMD EPYC, Intel Xeon).", "rev-vdW-DF2 relaxation of a slab in our DFT code (96 atoms): 43 s on 16 vCPUs (AMD EPYC).", "rev-vdW-DF2 single point on a slab in our DFT code, with a search for lower electronic states, 3 runs (96 to 112 atoms): 25 to 762 s each on 16 vCPUs (AMD EPYC).", "r²SCAN+rVV10 single point on a slab in our DFT code, with a search for lower electronic states, 2 runs (96 to 112 atoms): 137 to 384 s each on 16 vCPUs (AMD EPYC, Intel Xeon).", "optB88-vdW single point on a slab in our DFT code, with a search for lower electronic states, 2 runs (96 to 112 atoms): 42 to 179 s each on 16 vCPUs (AMD EPYC, Intel Xeon).", "RPBE single point on a slab in our DFT code, with a search for lower electronic states, 2 runs (96 to 112 atoms): 25 to 51 s each on 16 vCPUs (AMD EPYC).", "searches for saddles and their ends with a learned potential, and not DFT (112 atoms): 34 s on one shared H100.", "rev-vdW-DF2 force constants of an adsorbate by finite differences in our DFT code, 3 runs (112 atoms): 1,059 to 1,583 s each on 16 vCPUs (Intel Xeon)."]}